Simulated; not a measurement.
{"series": "interstitial H beside site 209 in a stack of SiO₂ on Si(110), and in stacks of the same bonding, by the channel's share of Ge", "what_changes": "the channel's share of Ge", "about": "These values are gathered from the members' own records, and the series may have further members that aren't given here. A pair of members is compared in the methods that have both. The methods disagree on it if two put it in opposite orders, each by more than any stated margin, and it's otherwise too close to tell if one is within that margin. Signs are counted likewise. A percentage is null where the mean size is within the margin. Agreement between methods doesn't show that they're right.", "quantities": [{"quantity": "the formation energy of charge −1, in eV, with atoms exchanged with their elements and the Fermi level at the valence edge that each member names", "methods_and_checks": ["Plane-wave PAW DFT, with waves that fade out about a cutoff of 510 eV and end at 561, the one k-point (¼, ¼, ¼) and 0.01 eV of Gaussian smearing. The meta-GGA r²SCAN and the screened hybrid HSE06 each relaxed all the atoms, at a fixed lattice. Each cell is a periodic stack of 200 to 350 atoms or so, and a charge's images are corrected for in a model of layered dielectrics. Each charge has the lowest form that a search found near that site with the charge kept at the defect. Where a level lies outside the stack's gap, one of its charges is only metastable, and may lie several eV over a form that gives its carrier to the bands. A layer's band edges are calculated apart, in the same functional on a k-mesh, and lined up by the potential at its inner atoms. They are the bulk material's, and lack a thin layer's confinement, though a monolayer's are those of the lone sheet. A crystal's have r²SCAN's shift from spin–orbit coupling, which nothing else has, and a glass's lie in the tails of its bands. Against 10 measured levels of dangling bonds at Si and SiC under SiO₂, HSE06 was 0.58 eV off on average (28% of the gap). That failed our check, as it did no better between like cases than predicting no change. On Si its +1/0 levels were on average 0.31 eV too low (28%), and its 0/−1 levels 0.13 eV too high (12%). On SiC those of a C adatom over a second-layer C, which may not be the measured centre, were 2.01 eV too high (62%). Against 46 measured levels of main-group defects in bulk crystals, placed in the middle of such stacks' channels, HSE06 gave a value for 43, and was 0.13 eV off on average (7% of the gap). That missed our marks, but beat predicting no change between like cases. Against 24 measured levels of transition metals placed likewise, HSE06 was 0.18 eV off on average (13% of the gap). That passed our check. Against 9 measured levels in insulators, which are less surely assigned, HSE06 gave a value for 7, and was 0.54 eV off on average (8% of the insulator's calculated gap), mostly too low. That missed our marks, but beat predicting no change between like cases. Against 36 measured valence offsets at insulators, HSE06 was 0.73 eV off on average (36% of their size), mostly too low. That missed our marks, but beat predicting no change between like cases. HSE06's isotropic hyperfine couplings were a median of 22% from 9 measured ones. That missed our marks, but beat predicting no change between like cases."], "members": [{"member": "0%: interstitial H, 3.9 Å into the amorphous SiO₂ from interface 1, Si(110) under SiO₂ (started beside O209), from the valence edge of Si", "note": "In HSE06's charge −1 the defect's rebonding has left Si113 short of a bond, about 5 Å away and 0.8 Å into the Si from interface 1, Si(110) under SiO₂. A carrier on such an atom counts as staying at the defect, but the place given and the model of the images don't follow it there. ", "HSE06": 1.89, "HISS": 2.15, "r²SCAN": 1.53}, {"member": "25%: interstitial H, 3.9 Å into the amorphous SiO₂ from interface 1, strained Si₀.₇₅Ge₀.₂₅(110) under SiO₂ (started beside O209), from the valence edge of Si₀.₇₅Ge₀.₂₅", "note": "In HSE06's charge +1 and −1 the defect's rebonding has left Si113 short of a bond, about 5 Å away and 1.2 Å into the Si₀.₇₅Ge₀.₂₅ from interface 1, strained Si₀.₇₅Ge₀.₂₅(110) under SiO₂. A carrier on such an atom counts as staying at the defect, but the place given doesn't follow it there.", "HSE06": 1.73, "HISS": 1.99, "r²SCAN": 1.39}], "agreement": {"margin": 0.05, "all methods": {"on_each_member's_sign": {"agree": 2, "disagree": 0}, "on_each_pair's_order": {"agree": 1, "disagree": 0}}, "HISS against HSE06": {"on_each_member's_sign": {"agree": 2, "disagree": 0}, "on_each_pair's_order": {"agree": 1, "disagree": 0}, "mean_difference": 0.26, "mean_absolute_difference_as_percent_of_the_mean_size": 14.4, "mean_absolute_difference_in_changes_between_members_as_percent_of_their_mean_size": 0.0}, "r²SCAN against HSE06": {"on_each_member's_sign": {"agree": 2, "disagree": 0}, "on_each_pair's_order": {"agree": 1, "disagree": 0}, "mean_difference": -0.35, "mean_absolute_difference_as_percent_of_the_mean_size": 19.3, "mean_absolute_difference_in_changes_between_members_as_percent_of_their_mean_size": 12.5}}}, {"quantity": "the formation energy of charge 0, in eV, with atoms exchanged with their elements", "methods_and_checks": ["Plane-wave PAW DFT, with waves that fade out about a cutoff of 510 eV and end at 561, the one k-point (¼, ¼, ¼) and 0.01 eV of Gaussian smearing. The meta-GGA r²SCAN and the screened hybrid HSE06 each relaxed all the atoms, at a fixed lattice. Each cell is a periodic stack of 200 to 350 atoms or so, and a charge's images are corrected for in a model of layered dielectrics. Each charge has the lowest form that a search found near that site with the charge kept at the defect. Where a level lies outside the stack's gap, one of its charges is only metastable, and may lie several eV over a form that gives its carrier to the bands. A layer's band edges are calculated apart, in the same functional on a k-mesh, and lined up by the potential at its inner atoms. They are the bulk material's, and lack a thin layer's confinement, though a monolayer's are those of the lone sheet. A crystal's have r²SCAN's shift from spin–orbit coupling, which nothing else has, and a glass's lie in the tails of its bands. Against 10 measured levels of dangling bonds at Si and SiC under SiO₂, HSE06 was 0.58 eV off on average (28% of the gap). That failed our check, as it did no better between like cases than predicting no change. On Si its +1/0 levels were on average 0.31 eV too low (28%), and its 0/−1 levels 0.13 eV too high (12%). On SiC those of a C adatom over a second-layer C, which may not be the measured centre, were 2.01 eV too high (62%). Against 46 measured levels of main-group defects in bulk crystals, placed in the middle of such stacks' channels, HSE06 gave a value for 43, and was 0.13 eV off on average (7% of the gap). That missed our marks, but beat predicting no change between like cases. Against 24 measured levels of transition metals placed likewise, HSE06 was 0.18 eV off on average (13% of the gap). That passed our check. Against 9 measured levels in insulators, which are less surely assigned, HSE06 gave a value for 7, and was 0.54 eV off on average (8% of the insulator's calculated gap), mostly too low. That missed our marks, but beat predicting no change between like cases. Against 36 measured valence offsets at insulators, HSE06 was 0.73 eV off on average (36% of their size), mostly too low. That missed our marks, but beat predicting no change between like cases. HSE06's isotropic hyperfine couplings were a median of 22% from 9 measured ones. That missed our marks, but beat predicting no change between like cases."], "members": [{"member": "0%: interstitial H, 4.4 Å into the amorphous SiO₂ from interface 1, Si(110) under SiO₂ (started beside O209), from the valence edge of Si", "note": "In HSE06's charge −1 the defect's rebonding has left Si113 short of a bond, about 5 Å away and 0.8 Å into the Si from interface 1, Si(110) under SiO₂. A carrier on such an atom counts as staying at the defect, but the place given and the model of the images don't follow it there. ", "HSE06": 2.32, "HISS": 2.31, "r²SCAN": 2.26}, {"member": "25%: interstitial H, 4.3 Å into the amorphous SiO₂ from interface 1, strained Si₀.₇₅Ge₀.₂₅(110) under SiO₂ (started beside O209), from the valence edge of Si₀.₇₅Ge₀.₂₅", "note": "In HSE06's charge +1 and −1 the defect's rebonding has left Si113 short of a bond, about 5 Å away and 1.2 Å into the Si₀.₇₅Ge₀.₂₅ from interface 1, strained Si₀.₇₅Ge₀.₂₅(110) under SiO₂. A carrier on such an atom counts as staying at the defect, but the place given doesn't follow it there.", "HSE06": 2.33, "HISS": 2.31, "r²SCAN": 2.26}], "agreement": {"margin": 0.05, "all methods": {"on_each_member's_sign": {"agree": 2, "disagree": 0}, "on_each_pair's_order": {"agree": 0, "disagree": 0, "too_close_to_tell": 1}}, "HISS against HSE06": {"on_each_member's_sign": {"agree": 2, "disagree": 0}, "on_each_pair's_order": {"agree": 0, "disagree": 0, "too_close_to_tell": 1}, "mean_difference": -0.015, "mean_absolute_difference_as_percent_of_the_mean_size": 0.6, "mean_absolute_difference_in_changes_between_members_as_percent_of_their_mean_size": null}, "r²SCAN against HSE06": {"on_each_member's_sign": {"agree": 2, "disagree": 0}, "on_each_pair's_order": {"agree": 0, "disagree": 0, "too_close_to_tell": 1}, "mean_difference": -0.065, "mean_absolute_difference_as_percent_of_the_mean_size": 2.8, "mean_absolute_difference_in_changes_between_members_as_percent_of_their_mean_size": null}}}, {"quantity": "the formation energy of charge +1, in eV, with atoms exchanged with their elements and the Fermi level at the valence edge that each member names", "methods_and_checks": ["Plane-wave PAW DFT, with waves that fade out about a cutoff of 510 eV and end at 561, the one k-point (¼, ¼, ¼) and 0.01 eV of Gaussian smearing. The meta-GGA r²SCAN and the screened hybrid HSE06 each relaxed all the atoms, at a fixed lattice. Each cell is a periodic stack of 200 to 350 atoms or so, and a charge's images are corrected for in a model of layered dielectrics. Each charge has the lowest form that a search found near that site with the charge kept at the defect. Where a level lies outside the stack's gap, one of its charges is only metastable, and may lie several eV over a form that gives its carrier to the bands. A layer's band edges are calculated apart, in the same functional on a k-mesh, and lined up by the potential at its inner atoms. They are the bulk material's, and lack a thin layer's confinement, though a monolayer's are those of the lone sheet. A crystal's have r²SCAN's shift from spin–orbit coupling, which nothing else has, and a glass's lie in the tails of its bands. Against 10 measured levels of dangling bonds at Si and SiC under SiO₂, HSE06 was 0.58 eV off on average (28% of the gap). That failed our check, as it did no better between like cases than predicting no change. On Si its +1/0 levels were on average 0.31 eV too low (28%), and its 0/−1 levels 0.13 eV too high (12%). On SiC those of a C adatom over a second-layer C, which may not be the measured centre, were 2.01 eV too high (62%). Against 46 measured levels of main-group defects in bulk crystals, placed in the middle of such stacks' channels, HSE06 gave a value for 43, and was 0.13 eV off on average (7% of the gap). That missed our marks, but beat predicting no change between like cases. Against 24 measured levels of transition metals placed likewise, HSE06 was 0.18 eV off on average (13% of the gap). That passed our check. Against 9 measured levels in insulators, which are less surely assigned, HSE06 gave a value for 7, and was 0.54 eV off on average (8% of the insulator's calculated gap), mostly too low. That missed our marks, but beat predicting no change between like cases. Against 36 measured valence offsets at insulators, HSE06 was 0.73 eV off on average (36% of their size), mostly too low. That missed our marks, but beat predicting no change between like cases. HSE06's isotropic hyperfine couplings were a median of 22% from 9 measured ones. That missed our marks, but beat predicting no change between like cases."], "members": [{"member": "0%: interstitial H, 6.1 Å into the amorphous SiO₂ from interface 1, Si(110) under SiO₂ (started beside O209), from the valence edge of Si", "note": "In HSE06's charge −1 the defect's rebonding has left Si113 short of a bond, about 5 Å away and 0.8 Å into the Si from interface 1, Si(110) under SiO₂. A carrier on such an atom counts as staying at the defect, but the place given and the model of the images don't follow it there. ", "HSE06": 0.73, "HISS": 0.55, "r²SCAN": 1.11}, {"member": "25%: interstitial H, 3.7 Å into the amorphous SiO₂ from interface 1, strained Si₀.₇₅Ge₀.₂₅(110) under SiO₂ (started beside O209), from the valence edge of Si₀.₇₅Ge₀.₂₅", "note": "In HSE06's charge +1 and −1 the defect's rebonding has left Si113 short of a bond, about 5 Å away and 1.2 Å into the Si₀.₇₅Ge₀.₂₅ from interface 1, strained Si₀.₇₅Ge₀.₂₅(110) under SiO₂. A carrier on such an atom counts as staying at the defect, but the place given doesn't follow it there.", "HSE06": 0.88, "HISS": 0.78, "r²SCAN": 0.95}], "agreement": {"margin": 0.05, "all methods": {"on_each_member's_sign": {"agree": 2, "disagree": 0}, "on_each_pair's_order": {"agree": 0, "disagree": 1}}, "HISS against HSE06": {"on_each_member's_sign": {"agree": 2, "disagree": 0}, "on_each_pair's_order": {"agree": 1, "disagree": 0}, "mean_difference": -0.14, "mean_absolute_difference_as_percent_of_the_mean_size": 17.4, "mean_absolute_difference_in_changes_between_members_as_percent_of_their_mean_size": 53.3}, "r²SCAN against HSE06": {"on_each_member's_sign": {"agree": 2, "disagree": 0}, "on_each_pair's_order": {"agree": 0, "disagree": 1}, "mean_difference": 0.225, "mean_absolute_difference_as_percent_of_the_mean_size": 28.0, "mean_absolute_difference_in_changes_between_members_as_percent_of_their_mean_size": 206.7}}}, {"quantity": "the level +1/0, in eV over the valence edge that each member names", "methods_and_checks": ["Plane-wave PAW DFT, with waves that fade out about a cutoff of 510 eV and end at 561, the one k-point (¼, ¼, ¼) and 0.01 eV of Gaussian smearing. The meta-GGA r²SCAN and the screened hybrid HSE06 each relaxed all the atoms, at a fixed lattice. Each cell is a periodic stack of 200 to 350 atoms or so, and a charge's images are corrected for in a model of layered dielectrics. Each charge has the lowest form that a search found near that site with the charge kept at the defect. Where a level lies outside the stack's gap, one of its charges is only metastable, and may lie several eV over a form that gives its carrier to the bands. A layer's band edges are calculated apart, in the same functional on a k-mesh, and lined up by the potential at its inner atoms. They are the bulk material's, and lack a thin layer's confinement, though a monolayer's are those of the lone sheet. A crystal's have r²SCAN's shift from spin–orbit coupling, which nothing else has, and a glass's lie in the tails of its bands. Against 10 measured levels of dangling bonds at Si and SiC under SiO₂, HSE06 was 0.58 eV off on average (28% of the gap). That failed our check, as it did no better between like cases than predicting no change. On Si its +1/0 levels were on average 0.31 eV too low (28%), and its 0/−1 levels 0.13 eV too high (12%). On SiC those of a C adatom over a second-layer C, which may not be the measured centre, were 2.01 eV too high (62%). Against 46 measured levels of main-group defects in bulk crystals, placed in the middle of such stacks' channels, HSE06 gave a value for 43, and was 0.13 eV off on average (7% of the gap). That missed our marks, but beat predicting no change between like cases. Against 24 measured levels of transition metals placed likewise, HSE06 was 0.18 eV off on average (13% of the gap). That passed our check. Against 9 measured levels in insulators, which are less surely assigned, HSE06 gave a value for 7, and was 0.54 eV off on average (8% of the insulator's calculated gap), mostly too low. That missed our marks, but beat predicting no change between like cases. Against 36 measured valence offsets at insulators, HSE06 was 0.73 eV off on average (36% of their size), mostly too low. That missed our marks, but beat predicting no change between like cases. HSE06's isotropic hyperfine couplings were a median of 22% from 9 measured ones. That missed our marks, but beat predicting no change between like cases."], "members": [{"member": "0%: interstitial H, in charge +1, 6.1 Å into the amorphous SiO₂ from interface 1, Si(110) under SiO₂; in charge 0, 4.4 Å into the amorphous SiO₂ from interface 1, Si(110) under SiO₂ (started beside O209), from the valence edge of Si", "note": "In HSE06 these two charges are never the lowest together. In HSE06's charge −1 the defect's rebonding has left Si113 short of a bond, about 5 Å away and 0.8 Å into the Si from interface 1, Si(110) under SiO₂. A carrier on such an atom counts as staying at the defect, but the place given and the model of the images don't follow it there. ", "HSE06": 1.6, "HISS": 1.76, "TASK": 0.68, "r²SCAN": 1.15}, {"member": "25%: interstitial H, in charge +1, 3.7 Å into the amorphous SiO₂ from interface 1, strained Si₀.₇₅Ge₀.₂₅(110) under SiO₂; in charge 0, 4.3 Å into the amorphous SiO₂ from interface 1, strained Si₀.₇₅Ge₀.₂₅(110) under SiO₂ (started beside O209), from the valence edge of Si₀.₇₅Ge₀.₂₅", "note": "In HSE06 these two charges are never the lowest together. In HSE06's charge +1 and −1 the defect's rebonding has left Si113 short of a bond, about 5 Å away and 1.2 Å into the Si₀.₇₅Ge₀.₂₅ from interface 1, strained Si₀.₇₅Ge₀.₂₅(110) under SiO₂. A carrier on such an atom counts as staying at the defect, but the place given doesn't follow it there.", "HSE06": 1.45, "HISS": 1.53, "TASK": 1.51, "r²SCAN": 1.31}], "agreement": {"margin": 0.05, "HISS against HSE06": {"on_each_member's_sign": {"agree": 2, "disagree": 0}, "on_each_pair's_order": {"agree": 1, "disagree": 0}, "mean_difference": 0.12, "mean_absolute_difference_as_percent_of_the_mean_size": 7.9, "mean_absolute_difference_in_changes_between_members_as_percent_of_their_mean_size": 53.3}, "TASK against HSE06": {"on_each_member's_sign": {"agree": 2, "disagree": 0}, "on_each_pair's_order": {"agree": 0, "disagree": 1}, "mean_difference": -0.43, "mean_absolute_difference_as_percent_of_the_mean_size": 32.1, "mean_absolute_difference_in_changes_between_members_as_percent_of_their_mean_size": 653.3}, "r²SCAN against HSE06": {"on_each_member's_sign": {"agree": 2, "disagree": 0}, "on_each_pair's_order": {"agree": 0, "disagree": 1}, "mean_difference": -0.295, "mean_absolute_difference_as_percent_of_the_mean_size": 19.3, "mean_absolute_difference_in_changes_between_members_as_percent_of_their_mean_size": 206.7}}}, {"quantity": "the level +1/−1, in eV over the valence edge that each member names", "methods_and_checks": ["Plane-wave PAW DFT, with waves that fade out about a cutoff of 510 eV and end at 561, the one k-point (¼, ¼, ¼) and 0.01 eV of Gaussian smearing. The meta-GGA r²SCAN and the screened hybrid HSE06 each relaxed all the atoms, at a fixed lattice. Each cell is a periodic stack of 200 to 350 atoms or so, and a charge's images are corrected for in a model of layered dielectrics. Each charge has the lowest form that a search found near that site with the charge kept at the defect. Where a level lies outside the stack's gap, one of its charges is only metastable, and may lie several eV over a form that gives its carrier to the bands. A layer's band edges are calculated apart, in the same functional on a k-mesh, and lined up by the potential at its inner atoms. They are the bulk material's, and lack a thin layer's confinement, though a monolayer's are those of the lone sheet. A crystal's have r²SCAN's shift from spin–orbit coupling, which nothing else has, and a glass's lie in the tails of its bands. Against 10 measured levels of dangling bonds at Si and SiC under SiO₂, HSE06 was 0.58 eV off on average (28% of the gap). That failed our check, as it did no better between like cases than predicting no change. On Si its +1/0 levels were on average 0.31 eV too low (28%), and its 0/−1 levels 0.13 eV too high (12%). On SiC those of a C adatom over a second-layer C, which may not be the measured centre, were 2.01 eV too high (62%). Against 46 measured levels of main-group defects in bulk crystals, placed in the middle of such stacks' channels, HSE06 gave a value for 43, and was 0.13 eV off on average (7% of the gap). That missed our marks, but beat predicting no change between like cases. Against 24 measured levels of transition metals placed likewise, HSE06 was 0.18 eV off on average (13% of the gap). That passed our check. Against 9 measured levels in insulators, which are less surely assigned, HSE06 gave a value for 7, and was 0.54 eV off on average (8% of the insulator's calculated gap), mostly too low. That missed our marks, but beat predicting no change between like cases. Against 36 measured valence offsets at insulators, HSE06 was 0.73 eV off on average (36% of their size), mostly too low. That missed our marks, but beat predicting no change between like cases. HSE06's isotropic hyperfine couplings were a median of 22% from 9 measured ones. That missed our marks, but beat predicting no change between like cases."], "members": [{"member": "0%: interstitial H, in charge +1, 6.1 Å into the amorphous SiO₂ from interface 1, Si(110) under SiO₂; in charge −1, 3.9 Å into the amorphous SiO₂ from interface 1, Si(110) under SiO₂ (started beside O209), from the valence edge of Si", "note": "In HSE06's charge −1 the defect's rebonding has left Si113 short of a bond, about 5 Å away and 0.8 Å into the Si from interface 1, Si(110) under SiO₂. A carrier on such an atom counts as staying at the defect, but the place given and the model of the images don't follow it there. ", "HSE06": 0.58, "HISS": 0.8, "TASK": -0.1, "r²SCAN": 0.21}, {"member": "25%: interstitial H, in charge +1, 3.7 Å into the amorphous SiO₂ from interface 1, strained Si₀.₇₅Ge₀.₂₅(110) under SiO₂; in charge −1, 3.9 Å into the amorphous SiO₂ from interface 1, strained Si₀.₇₅Ge₀.₂₅(110) under SiO₂ (started beside O209), from the valence edge of Si₀.₇₅Ge₀.₂₅", "note": "In HSE06's charge +1 and −1 the defect's rebonding has left Si113 short of a bond, about 5 Å away and 1.2 Å into the Si₀.₇₅Ge₀.₂₅ from interface 1, strained Si₀.₇₅Ge₀.₂₅(110) under SiO₂. A carrier on such an atom counts as staying at the defect, but the place given doesn't follow it there.", "HSE06": 0.43, "HISS": 0.6, "TASK": 0.27, "r²SCAN": 0.22}], "agreement": {"margin": 0.05, "HISS against HSE06": {"on_each_member's_sign": {"agree": 2, "disagree": 0}, "on_each_pair's_order": {"agree": 1, "disagree": 0}, "mean_difference": 0.195, "mean_absolute_difference_as_percent_of_the_mean_size": 38.6, "mean_absolute_difference_in_changes_between_members_as_percent_of_their_mean_size": 33.3}, "TASK against HSE06": {"on_each_member's_sign": {"agree": 1, "disagree": 1}, "on_each_pair's_order": {"agree": 0, "disagree": 1}, "mean_difference": -0.42, "mean_absolute_difference_as_percent_of_the_mean_size": 83.2, "mean_absolute_difference_in_changes_between_members_as_percent_of_their_mean_size": 346.7}, "r²SCAN against HSE06": {"on_each_member's_sign": {"agree": 2, "disagree": 0}, "on_each_pair's_order": {"agree": 0, "disagree": 0, "too_close_to_tell": 1}, "mean_difference": -0.29, "mean_absolute_difference_as_percent_of_the_mean_size": 57.4, "mean_absolute_difference_in_changes_between_members_as_percent_of_their_mean_size": 106.7}}}, {"quantity": "the level 0/−1, in eV over the valence edge that each member names", "methods_and_checks": ["Plane-wave PAW DFT, with waves that fade out about a cutoff of 510 eV and end at 561, the one k-point (¼, ¼, ¼) and 0.01 eV of Gaussian smearing. The meta-GGA r²SCAN and the screened hybrid HSE06 each relaxed all the atoms, at a fixed lattice. Each cell is a periodic stack of 200 to 350 atoms or so, and a charge's images are corrected for in a model of layered dielectrics. Each charge has the lowest form that a search found near that site with the charge kept at the defect. Where a level lies outside the stack's gap, one of its charges is only metastable, and may lie several eV over a form that gives its carrier to the bands. A layer's band edges are calculated apart, in the same functional on a k-mesh, and lined up by the potential at its inner atoms. They are the bulk material's, and lack a thin layer's confinement, though a monolayer's are those of the lone sheet. A crystal's have r²SCAN's shift from spin–orbit coupling, which nothing else has, and a glass's lie in the tails of its bands. Against 10 measured levels of dangling bonds at Si and SiC under SiO₂, HSE06 was 0.58 eV off on average (28% of the gap). That failed our check, as it did no better between like cases than predicting no change. On Si its +1/0 levels were on average 0.31 eV too low (28%), and its 0/−1 levels 0.13 eV too high (12%). On SiC those of a C adatom over a second-layer C, which may not be the measured centre, were 2.01 eV too high (62%). Against 46 measured levels of main-group defects in bulk crystals, placed in the middle of such stacks' channels, HSE06 gave a value for 43, and was 0.13 eV off on average (7% of the gap). That missed our marks, but beat predicting no change between like cases. Against 24 measured levels of transition metals placed likewise, HSE06 was 0.18 eV off on average (13% of the gap). That passed our check. Against 9 measured levels in insulators, which are less surely assigned, HSE06 gave a value for 7, and was 0.54 eV off on average (8% of the insulator's calculated gap), mostly too low. That missed our marks, but beat predicting no change between like cases. Against 36 measured valence offsets at insulators, HSE06 was 0.73 eV off on average (36% of their size), mostly too low. That missed our marks, but beat predicting no change between like cases. HSE06's isotropic hyperfine couplings were a median of 22% from 9 measured ones. That missed our marks, but beat predicting no change between like cases."], "members": [{"member": "0%: interstitial H, in charge 0, 4.4 Å into the amorphous SiO₂ from interface 1, Si(110) under SiO₂; in charge −1, 3.9 Å into the amorphous SiO₂ from interface 1, Si(110) under SiO₂ (started beside O209), from the valence edge of Si", "note": "In HSE06 these two charges are never the lowest together. In HSE06's charge −1 the defect's rebonding has left Si113 short of a bond, about 5 Å away and 0.8 Å into the Si from interface 1, Si(110) under SiO₂. A carrier on such an atom counts as staying at the defect, but the place given and the model of the images don't follow it there. ", "HSE06": -0.43, "HISS": -0.16, "TASK": -0.87, "r²SCAN": -0.73}, {"member": "25%: interstitial H, in charge 0, 4.3 Å into the amorphous SiO₂ from interface 1, strained Si₀.₇₅Ge₀.₂₅(110) under SiO₂; in charge −1, 3.9 Å into the amorphous SiO₂ from interface 1, strained Si₀.₇₅Ge₀.₂₅(110) under SiO₂ (started beside O209), from the valence edge of Si₀.₇₅Ge₀.₂₅", "note": "In HSE06 these two charges are never the lowest together. In HSE06's charge +1 and −1 the defect's rebonding has left Si113 short of a bond, about 5 Å away and 1.2 Å into the Si₀.₇₅Ge₀.₂₅ from interface 1, strained Si₀.₇₅Ge₀.₂₅(110) under SiO₂. A carrier on such an atom counts as staying at the defect, but the place given doesn't follow it there.", "HSE06": -0.59, "HISS": -0.32, "TASK": -0.98, "r²SCAN": -0.87}], "agreement": {"margin": 0.05, "HISS against HSE06": {"on_each_member's_sign": {"agree": 2, "disagree": 0}, "on_each_pair's_order": {"agree": 1, "disagree": 0}, "mean_difference": 0.27, "mean_absolute_difference_as_percent_of_the_mean_size": 52.9, "mean_absolute_difference_in_changes_between_members_as_percent_of_their_mean_size": 0.0}, "TASK against HSE06": {"on_each_member's_sign": {"agree": 2, "disagree": 0}, "on_each_pair's_order": {"agree": 1, "disagree": 0}, "mean_difference": -0.415, "mean_absolute_difference_as_percent_of_the_mean_size": 81.4, "mean_absolute_difference_in_changes_between_members_as_percent_of_their_mean_size": 31.2}, "r²SCAN against HSE06": {"on_each_member's_sign": {"agree": 2, "disagree": 0}, "on_each_pair's_order": {"agree": 1, "disagree": 0}, "mean_difference": -0.29, "mean_absolute_difference_as_percent_of_the_mean_size": 56.9, "mean_absolute_difference_in_changes_between_members_as_percent_of_their_mean_size": 12.5}}}]}